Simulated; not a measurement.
{"property": "local vibrational modes of a defect", "host": "bulk hexagonal BN", "formula": "BN", "defect": "C on a site of B paired with a vacancy of N", "symbol": "C_B–v_N", "charge": "0", "space_group_of_the_host": "P6_3/mmc", "series": ["Local modes of C on a site of B paired with another defect, in bulk hexagonal BN", "Local modes of C_B–v_N in bulk hexagonal BN, by charge", "Local modes of C_B–v_N(0) across hosts"], "method": "Every value is calculated by DFT, and not measured, in the plane-wave PAW program VASP 6.6.1, and is in the meta-GGA r²SCAN unless it's under another method's name. The cell has 96 sites, on the measured lattice (Wyckoff, Crystal Structures, volume 1, 1963), with one mean-value k-point, a cutoff of 500 eV and the PAW files B_GW, C_GW_new and N_GW_new. Each run began with a rough one in PBEsol. The form and spin that it starts from were the lowest at this charge in HSE06, in a search of many sites, shapes and spins in our DFT code, on an earlier build, in which this charge is stable for some Fermi levels. That leaves out states whose carrier spreads into the host's bands. Such a search misses a lower form in about 4% of cases. r²SCAN relaxed that start, and moved the light atom (C#1) by ±0.02 Å along three axes. The other force constants began as the perfect supercell's in r²SCAN, with guessed springs for new bonds. Those that a local mode needs were then calculated, by further moves along it, until at least 95% of it lay along calculated moves. That analysis is by our own code. To compare methods, the screened hybrid HSE06 and the GGAs PBEsol and RPBE were each set to relax the defect in that cell, and to move one light atom there along its stiffest axis. All keep that one lattice. Each method's own would change its values. There is no dispersion term, spin–orbit coupling, temperature or zero-point expansion of the lattice.", "lab_check": "For modes of heavier atoms, r²SCAN passed a check against 45 measured lines in semiconductors, with none in an oxide. It found no mode for one. Its harmonic values of the rest were 2.0% off on average and 9% at worst, and its changes between defects in one host were 8% off, with the right sign in 269 of the 270 that were over 3%. HSE06 was about 2% off, and PBEsol and RPBE 3 to 4% too low. Over both H and heavier atoms, 45 isotope shifts were 4.6% off. Most of the measured lines were read in abstracts, reviews and tables, and no mode in a gap of the host's bands was among them.", "known_error": "In 95 defects in oxides, nitrides and other crystals with wide gaps, a cell of about twice this size changed local modes by 0.5% on average and 2.6% at most, but for one that relaxed otherwise. A 2×2×2 k-mesh changed those of about 120 defects by 0.2% on average and 3% at most. Harder PAW files at 950 eV changed 115 defects' modes by 0.5% on average and 7% at most. Moving every atom changed three defects' by at most 0.2%. A mode near a band's edge can count as local in one cell and not in another, and one can be missed if it's weakly localised, above all in a gap, or if it lies mostly on a displaced neighbour. Under 1,000 cm⁻¹ HSE06's values, which come from its forces, are now and then rough. ", "definitions": "A local mode here lies outside the perfect crystal's phonon bands (over 1% above their top, or in a gap and 2.5% clear of them), and has at least 30% of its kinetic energy on the light atoms and their neighbours. The defect's other atoms may have modes of their own, which are given apart, and only where they were calculated and lie over 2% above the bands. The point group is that of the atoms within about 3 Å of the defect, to 0.05 Å. Modes that it makes degenerate are given as one, at their mean, since the cell's shape and its k-points can split them, and can lower the point group too. Wavenumbers are harmonic unless they're called anharmonic, and are for each element's commonest isotope. Whether a mode shows in infrared absorption or Raman scattering isn't calculated. A light atom's force constants and own wavenumbers are with every other atom held, along its three principal axes, and aren't lines of a spectrum. Its quartiles are those of the wavenumbers among which its kinetic energy along that axis is shared once all atoms move. Inside the host's bands these are rough, since they rest mostly on the perfect crystal's force constants, and are no sharp lines. A small v is a vacancy.", "structure_in_r²SCAN": {"shape": "One C lies 0.49 Å from a 3-fold site of B, with 2 N at 1.39 Å. A 3-fold site of N is empty, 1.57 Å from the C.", "point_group": "Cs", "atoms_Å": {"C#1": "0.000 0.000 0.000", "N#2": "0.022 1.348 -0.328", "N#3": "-1.168 -0.673 -0.328"}, "largest_force_left_eV/Å": 0.004}, "electrons_in_r²SCAN": {"net_spin_μB": 0, "least_gap_within_one_spin_at_the_k_point_eV": 2.22, "energies_of_other_net_spins_above_it_unrelaxed_eV": {"2 μB": 1.24}}, "top_of_the_host's_phonon_bands_in_r²SCAN": "1541 cm⁻¹, from the force constants of a perfect cell of 168 sites. Those lack the long-range field of the longest longitudinal optical waves, which may lie higher, or in a gap. Without that field a gap among the optical bands can also close, and a mode in it then isn't listed.", "local_modes": "In r²SCAN none was found about C#1, whose motion is shared among the host's own modes, or only weakly localised.", "light_atoms_in_r²SCAN": [{"atom": "C#1", "neighbours_Å": {"N#2": 1.387, "N#3": 1.387}, "angle_between_them_°": 115, "principal_axes": [{"axis": "-0.51 -0.86 0.01", "force_constant_eV/Å²": 41.4, "own_wavenumber_cm⁻¹": 968, "quartiles_cm⁻¹": [530, 1070, 1200]}, {"axis": "-0.83 0.49 -0.26", "force_constant_eV/Å²": 33.2, "own_wavenumber_cm⁻¹": 867, "quartiles_cm⁻¹": [580, 780, 1110]}, {"axis": "-0.23 0.14 0.96", "force_constant_eV/Å²": 11.1, "own_wavenumber_cm⁻¹": 501, "quartiles_cm⁻¹": [380, 500, 590]}]}], "own_wavenumber_of_C#1_along_its_stiffest_axis": {"by_method_cm⁻¹": {"r²SCAN": 968, "HSE06": 1003, "PBEsol": 988, "RPBE": 969}, "methods'_range_as_%_of_their_mean": 3.5}, "bonds_by_method_Å": {"mean from C#1 to N#2 and N#3": {"r²SCAN": 1.387, "HSE06": 1.38, "PBEsol": 1.385, "RPBE": 1.391}}, "host_crystal": {"primitive_cell_Å": ["2.5040 0.0000 0.0000", "-1.2520 2.1685 0.0000", "0.0000 0.0000 6.6610"], "supercell_matrices": {"96 sites": [[3, 0, 1], [-3, 0, 1], [-2, -4, -1]]}}, "run_times": ["r²SCAN relaxation, force constants and local modes, in VASP, in the small cell (95 atoms): 845 s on 16 vCPUs (Intel Xeon).", "HSE06 relaxation and displacements, in VASP, in the small cell (95 atoms): 1,014 s on 16 vCPUs (Intel Xeon).", "PBEsol relaxation and displacements, in VASP, in the small cell (95 atoms): 213 s on 16 vCPUs (AMD EPYC).", "RPBE relaxation and displacements, in VASP, in the small cell (95 atoms): 207 s on 16 vCPUs (AMD EPYC).", "r²SCAN single point at another spin, in VASP, in the small cell (95 atoms): 97 s on 16 vCPUs (AMD EPYC)."]}